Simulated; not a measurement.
{"formula": "C11H11N3O4", "space_group": "P-1", "property": "refractive index and optical absorption", "method": {"name": "r²SCAN+rVV10 by independent particles, moved to HSE06's gap, without excitons, local fields, phonons or spin–orbit coupling", "program": "dft", "known_error": "In our tests on three crystals of molecules or rare-gas atoms the refractive index was 6 to 9% too high, partly because their relaxed cells are denser than the measured ones."}, "notes": ["Local fields, which are strong in a molecule or a molecular ion, would lower the index most along its bonds, and can halve the birefringence, though they hardly changed a carbonate's.", "The onsets rest on HSE06's gap, which is too narrow in such crystals, and leave out excitons, which lower a real edge and so take back much of that error, or reverse it. In our two tests, that gap lay 0.3 and 0.4 eV above the measured edge of absorption.", "Coordinates of k are in the reciprocal axes of the conventional cell.", "The remaining notes are on the crystal's structure and ground state.", "In a crystal of molecules, the gap in r²SCAN+rVV10 was typically 35 to 45% narrower than by G₀W₀ in our tests."], "structure": {"cell": {"a": 6.453, "b": 7.014, "c": 11.573, "alpha": 80.42, "beta": 88.6, "gamma": 76.09}, "sites": [["C", "2i", 0.1366, 0.0975, 0.1818], ["C", "2i", 0.144, 0.0904, 0.3025], ["C", "2i", 0.2149, 0.4283, 0.6264], ["C", "2i", 0.2199, 0.4162, 0.7473], ["C", "2i", 0.2443, 0.761, 0.2075], ["C", "2i", 0.2516, 0.2574, 0.5754], ["C", "2i", 0.257, 0.7533, 0.3281], ["C", "2i", 0.2661, 0.2294, 0.8175], ["C", "2i", 0.2931, 0.0698, 0.6461], ["C", "2i", 0.2964, 0.5712, 0.1591], ["C", "2i", 0.3045, 0.056, 0.768], ["H", "2i", 0.0917, 0.2389, 0.1234], ["H", "2i", 0.1014, 0.2262, 0.3394], ["H", "2i", 0.1848, 0.5734, 0.5714], ["H", "2i", 0.197, 0.5489, 0.7871], ["H", "2i", 0.2367, 0.7217, -0.0081], ["H", "2i", 0.2546, 0.2676, 0.481], ["H", "2i", 0.2991, 0.461, 0.0074], ["H", "2i", 0.2869, 0.0794, 0.974], ["H", "2i", 0.2844, 0.9181, 0.5204], ["H", "2i", 0.3113, 0.6117, 0.3852], ["H", "2i", 0.4529, 0.7748, 0.8084], ["O", "2i", 0.2775, 0.2164, 0.936], ["O", "2i", 0.3269, 0.8966, 0.6048], ["O", "2i", 0.3469, 0.8783, 0.8426], ["O", "2i", 0.3595, 0.4111, 0.2264], ["N", "2i", 0.1886, 0.9338, 0.1336], ["N", "2i", 0.2083, 0.919, 0.3754], ["N", "2i", 0.2682, 0.5865, 0.044]], "relaxed_in": "r²SCAN+rVV10", "starting_structure": "a measured one from the Crystallography Open Database"}, "values": {"refractive_index_at_long_wavelengths": 1.81, "electronic_permittivity": 3.31, "refractive_index_at_589_nm": 1.87, "refractive_index_at_589_nm_by_polarisation": {"at 5° from a": 1.61, "at 24° from c": 1.98, "at 21° from b": 2.03}, "birefringence_at_long_wavelengths": 0.395, "birefringence_at_589_nm": 0.42, "abbe_number": 15, "onset_of_direct_absorption_at_1_per_μm_eV": 2.95, "onset_above_band_gap_eV": 0.03, "onset_of_direct_absorption_at_10_per_μm_eV": 3.4, "direct_absorption_at_589_nm_per_μm": 0, "efficiency_of_an_ideal_solar_cell_0.5_μm_thick_by_direct_absorption_percent": 4.4}, "ground_state": {"method": "r²SCAN+rVV10", "program": "dft", "energy_above_hull_meV_per_atom": 226, "magnetic_order": "none"}, "notes_on_the_results": {"notes": ["Every transition is moved up by 0.89 eV, which makes the least direct gap 2.95 eV, as in HSE06. The band gap in HSE06 is 2.92 eV, and without phonons nothing is absorbed between the two.", "The transition across r²SCAN+rVV10's least direct gap, at a point near k = (0.33, 0.01, −0.05), is weak: its Kane energy 2|p|²/m is 0.06 eV, as a mean over polarisations. That is summed over the 2 transitions within about 0.03 eV of the lowest. The first transition at that point whose mean Kane energy is 1 eV or more lies 1.76 eV higher.", "Some polarisation reaches 1 per μm at 2.95 eV, and each has done so by 3.25 eV. But they don't all reach it at once until 5.08 eV.", "Up to 10 eV, the mean ε₂, smoothed by 0.1 eV, has 6 peaks, of which the lowest in energy and the most prominent are 0.75 at 3.4 eV, 8.3 at 5.7 eV, 1.6 at 6.9 eV and 1.8 at 7.6 eV.", "The mean indices, the absorption, its onsets and the efficiency are from n and k averaged over the three principal polarisations, whose permittivities are the eigenvalues of the complex tensor. The electronic permittivity is the mean of those eigenvalues in the static limit, and so needn't be the mean index squared.", "Sunlight (AM1.5G) offers 2.3 mA/cm² above the band gap of 2.92 eV, of which a film 500 nm thick on a mirror, with no reflection at its front, absorbs 1.8. With only the radiative loss of a perfect absorber with that gap, a film's efficiency would be 4.4%.", "The remaining notes are on the crystal's structure and ground state.", "Its volume ends 6% smaller than in the measured structure from which it began. The calculation leaves out thermal and zero-point expansion."]}, "run_times": {"this_property": ["HSE06 single point with band energies (58 atoms, 18 k-points, bands at 9 k-points): 61 s on 32 vCPUs (Intel Xeon).", "r²SCAN+rVV10 single point with independent-particle optics (58 atoms, 40 k-points, 20-point k-mesh for the optics, 223 bands, k·p interpolation between the k-points): 78 s on 16 vCPUs (Intel Xeon).", "r²SCAN+rVV10 single point with independent-particle optics (58 atoms, 40 k-points, 1 k-point for the optics, 73 empty bands): 59 s on 16 vCPUs (Intel Xeon).", "Together these used 69 vCPU-minutes."]}}